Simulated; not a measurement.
{"series": "Wet etching of Si(OH)F₂–OSiH₃, with no further water molecules", "what_changes": "the etchant", "about": "These values are gathered from the members' own records, and the series may have further members that aren't given here. A pair of members is compared in the methods that have both. The methods disagree on it if two put it in opposite orders, each by more than any stated margin, and it's otherwise too close to tell if one is within that margin. Signs are counted likewise. A percentage is null where the mean size is within the margin. Agreement between methods doesn't show that they're right.", "quantities": [{"quantity": "the free-energy barrier at 25 °C, in kJ/mol, as the largest rise from the separate reactants, their complex or an intermediate", "methods_and_checks": ["Each cluster is a free molecule, whose name gives the bond that breaks after a dash, or as atoms 1 and 2 of its SMILES, and one step's rate isn't a film's etch rate. The functionals' values are def2-TZVPD single points by PySCF 2.15.1, in SMD water unless another continuum is named, on B3LYP-D4's structures, which a learned potential proposed, and with B3LYP-D4's vibrations. Any CCSD(T) is Psi4 1.11's DLPNO, with MP2's correction to the basis limit and ωB97M-V's solvation. The separate reactants are the cluster alone, and the etchant with its waters, each at 1 mol/L but for water, which is pure. Every method's barrier is along the path whose top is the lowest found by ωB97M-V, though it may start from a minimum beside that path, and every method's highest free energy is on that same path, which needn't be the lowest by the other methods. These calculations missed their check against measurements. ωB97M-V's barriers are 13 kJ/mol (17%) off on average for molecules in water, and order 49 of 53 clearly different pairs rightly, but its differences are about as far off as the measured ones are large. Against films' etch rates it's 27 kJ/mol (30%) off for Si, Ge and their compounds, and 44 (54%) too low for metals' oxides. It orders only 24 of 35 clear pairs of films rightly, and wrongly makes nitride faster than silica in dilute HF, and Ge slower than Si in H₂O₂.", {"for": ["OH⁻", "H₃O⁺ (hydrolysis)", "F⁻", "HF₂⁻"], "about": "The continuum alone hydrates a small ion too weakly, so with few waters the separate reactants lie too high, by tens of kJ/mol where there are none, and the levels above them are too low. The barrier can still be much higher, with so little water to carry a proton or hydrate the group that leaves."}, {"for": ["OH⁻", "H₃O⁺ (hydrolysis)"], "about": "Water's own path also runs in such a bath, so a barrier above water's doesn't mean that this etchant slows the step."}], "members": [{"member": "water", "note": "Associative. Its record lists a doubt.", "ωB97M-V": 120.7, "PBE0-D3(BJ)": 117.9, "r²SCAN-D4": 112.5, "LC-ωPBE-D3(BJ)": 118.7, "CCSD(T)": 131.5, "ωB97M-V in C-PCM": 121.3}, {"member": "OH⁻", "note": "Associative.", "ωB97M-V": 70.3, "PBE0-D3(BJ)": 74.5, "r²SCAN-D4": 69.9, "LC-ωPBE-D3(BJ)": 74.6, "CCSD(T)": 76.0, "ωB97M-V in C-PCM": 66.9}, {"member": "H₃O⁺ (hydrolysis)", "note": "Associative.", "ωB97M-V": 94.6, "PBE0-D3(BJ)": 96.4, "r²SCAN-D4": 96.8, "LC-ωPBE-D3(BJ)": 98.0, "CCSD(T)": 99.2, "ωB97M-V in C-PCM": 81.3}, {"member": "HF", "note": "Associative.", "ωB97M-V": 94.9, "PBE0-D3(BJ)": 96.0, "r²SCAN-D4": 85.9, "LC-ωPBE-D3(BJ)": 96.1, "CCSD(T)": 107.5, "ωB97M-V in C-PCM": 101.0}, {"member": "F⁻", "note": "Associative.", "ωB97M-V": 93.3, "PBE0-D3(BJ)": 88.0, "r²SCAN-D4": 85.4, "LC-ωPBE-D3(BJ)": 98.2, "CCSD(T)": 91.3, "ωB97M-V in C-PCM": 94.7}, {"member": "HF₂⁻", "note": "Associative.", "ωB97M-V": 47.0, "PBE0-D3(BJ)": 44.7, "r²SCAN-D4": 40.5, "LC-ωPBE-D3(BJ)": 48.9, "CCSD(T)": 49.8, "ωB97M-V in C-PCM": 47.5}, {"member": "H₃PO₄", "note": "Associative.", "ωB97M-V": 54.4, "PBE0-D3(BJ)": 53.9, "r²SCAN-D4": 51.4, "LC-ωPBE-D3(BJ)": 53.8, "CCSD(T)": 62.8, "ωB97M-V in C-PCM": 53.1}], "agreement": {"margin": 4.0, "all methods": {"on_each_member's_sign": {"agree": 7, "disagree": 0}, "on_each_pair's_order": {"agree": 18, "disagree": 2, "too_close_to_tell": 1}}, "PBE0-D3(BJ) against ωB97M-V": {"on_each_member's_sign": {"agree": 7, "disagree": 0}, "on_each_pair's_order": {"agree": 18, "disagree": 0, "too_close_to_tell": 3}, "mean_difference": -0.543, "mean_absolute_difference_as_percent_of_the_mean_size": 3.1, "mean_absolute_difference_in_changes_between_members_as_percent_of_their_mean_size": 12.6}, "r²SCAN-D4 against ωB97M-V": {"on_each_member's_sign": {"agree": 7, "disagree": 0}, "on_each_pair's_order": {"agree": 18, "disagree": 0, "too_close_to_tell": 3}, "mean_difference": -4.69, "mean_absolute_difference_as_percent_of_the_mean_size": 6.5, "mean_absolute_difference_in_changes_between_members_as_percent_of_their_mean_size": 16.6}, "LC-ωPBE-D3(BJ) against ωB97M-V": {"on_each_member's_sign": {"agree": 7, "disagree": 0}, "on_each_pair's_order": {"agree": 18, "disagree": 0, "too_close_to_tell": 3}, "mean_difference": 1.87, "mean_absolute_difference_as_percent_of_the_mean_size": 3.2, "mean_absolute_difference_in_changes_between_members_as_percent_of_their_mean_size": 10.0}, "CCSD(T) against ωB97M-V": {"on_each_member's_sign": {"agree": 7, "disagree": 0}, "on_each_pair's_order": {"agree": 18, "disagree": 0, "too_close_to_tell": 3}, "mean_difference": 6.13, "mean_absolute_difference_as_percent_of_the_mean_size": 8.2, "mean_absolute_difference_in_changes_between_members_as_percent_of_their_mean_size": 19.5}, "ωB97M-V in C-PCM against ωB97M-V": {"on_each_member's_sign": {"agree": 7, "disagree": 0}, "on_each_pair's_order": {"agree": 18, "disagree": 0, "too_close_to_tell": 3}, "mean_difference": -1.34, "mean_absolute_difference_as_percent_of_the_mean_size": 4.6, "mean_absolute_difference_in_changes_between_members_as_percent_of_their_mean_size": 21.4}}}, {"quantity": "the path's highest free energy above the separate reactants at 25 °C, in kJ/mol", "methods_and_checks": ["Each cluster is a free molecule, whose name gives the bond that breaks after a dash, or as atoms 1 and 2 of its SMILES, and one step's rate isn't a film's etch rate. The functionals' values are def2-TZVPD single points by PySCF 2.15.1, in SMD water unless another continuum is named, on B3LYP-D4's structures, which a learned potential proposed, and with B3LYP-D4's vibrations. Any CCSD(T) is Psi4 1.11's DLPNO, with MP2's correction to the basis limit and ωB97M-V's solvation. The separate reactants are the cluster alone, and the etchant with its waters, each at 1 mol/L but for water, which is pure. Every method's barrier is along the path whose top is the lowest found by ωB97M-V, though it may start from a minimum beside that path, and every method's highest free energy is on that same path, which needn't be the lowest by the other methods. These calculations missed their check against measurements. ωB97M-V's barriers are 13 kJ/mol (17%) off on average for molecules in water, and order 49 of 53 clearly different pairs rightly, but its differences are about as far off as the measured ones are large. Against films' etch rates it's 27 kJ/mol (30%) off for Si, Ge and their compounds, and 44 (54%) too low for metals' oxides. It orders only 24 of 35 clear pairs of films rightly, and wrongly makes nitride faster than silica in dilute HF, and Ge slower than Si in H₂O₂.", {"for": ["OH⁻", "H₃O⁺ (hydrolysis)", "F⁻", "HF₂⁻"], "about": "The continuum alone hydrates a small ion too weakly, so with few waters the separate reactants lie too high, by tens of kJ/mol where there are none, and the levels above them are too low. The barrier can still be much higher, with so little water to carry a proton or hydrate the group that leaves."}, {"for": ["OH⁻", "H₃O⁺ (hydrolysis)"], "about": "Water's own path also runs in such a bath, so a barrier above water's doesn't mean that this etchant slows the step."}], "members": [{"member": "water", "ωB97M-V": 120.7, "PBE0-D3(BJ)": 116.5, "r²SCAN-D4": 111.1, "LC-ωPBE-D3(BJ)": 118.7, "CCSD(T)": 131.5, "ωB97M-V in C-PCM": 121.3}, {"member": "OH⁻", "ωB97M-V": -14.0, "PBE0-D3(BJ)": -13.4, "r²SCAN-D4": -20.8, "LC-ωPBE-D3(BJ)": -8.4, "CCSD(T)": -7.7, "ωB97M-V in C-PCM": -40.4}, {"member": "H₃O⁺ (hydrolysis)", "ωB97M-V": 94.6, "PBE0-D3(BJ)": 96.4, "r²SCAN-D4": 96.8, "LC-ωPBE-D3(BJ)": 98.0, "CCSD(T)": 99.2, "ωB97M-V in C-PCM": 81.3}, {"member": "HF", "ωB97M-V": 94.9, "PBE0-D3(BJ)": 96.0, "r²SCAN-D4": 85.9, "LC-ωPBE-D3(BJ)": 96.1, "CCSD(T)": 107.5, "ωB97M-V in C-PCM": 101.0}, {"member": "F⁻", "ωB97M-V": -3.1, "PBE0-D3(BJ)": -3.9, "r²SCAN-D4": -17.6, "LC-ωPBE-D3(BJ)": 9.4, "CCSD(T)": -6.1, "ωB97M-V in C-PCM": 0.9}, {"member": "HF₂⁻", "ωB97M-V": 22.9, "PBE0-D3(BJ)": 27.9, "r²SCAN-D4": 15.3, "LC-ωPBE-D3(BJ)": 33.6, "CCSD(T)": 25.0, "ωB97M-V in C-PCM": 24.4}, {"member": "H₃PO₄", "ωB97M-V": 54.4, "PBE0-D3(BJ)": 53.9, "r²SCAN-D4": 51.4, "LC-ωPBE-D3(BJ)": 53.8, "CCSD(T)": 62.8, "ωB97M-V in C-PCM": 53.1}], "agreement": {"margin": 4.0, "all methods": {"on_each_member's_sign": {"agree": 6, "disagree": 1}, "on_each_pair's_order": {"agree": 19, "disagree": 1, "too_close_to_tell": 1}}, "PBE0-D3(BJ) against ωB97M-V": {"on_each_member's_sign": {"agree": 6, "disagree": 0, "too_close_to_tell": 1}, "on_each_pair's_order": {"agree": 20, "disagree": 0, "too_close_to_tell": 1}, "mean_difference": 0.429, "mean_absolute_difference_as_percent_of_the_mean_size": 3.5, "mean_absolute_difference_in_changes_between_members_as_percent_of_their_mean_size": 5.1}, "r²SCAN-D4 against ωB97M-V": {"on_each_member's_sign": {"agree": 6, "disagree": 0, "too_close_to_tell": 1}, "on_each_pair's_order": {"agree": 19, "disagree": 0, "too_close_to_tell": 2}, "mean_difference": -6.9, "mean_absolute_difference_as_percent_of_the_mean_size": 13.0, "mean_absolute_difference_in_changes_between_members_as_percent_of_their_mean_size": 9.7}, "LC-ωPBE-D3(BJ) against ωB97M-V": {"on_each_member's_sign": {"agree": 6, "disagree": 0, "too_close_to_tell": 1}, "on_each_pair's_order": {"agree": 20, "disagree": 0, "too_close_to_tell": 1}, "mean_difference": 4.4, "mean_absolute_difference_as_percent_of_the_mean_size": 8.9, "mean_absolute_difference_in_changes_between_members_as_percent_of_their_mean_size": 10.5}, "CCSD(T) against ωB97M-V": {"on_each_member's_sign": {"agree": 6, "disagree": 0, "too_close_to_tell": 1}, "on_each_pair's_order": {"agree": 19, "disagree": 0, "too_close_to_tell": 2}, "mean_difference": 5.97, "mean_absolute_difference_as_percent_of_the_mean_size": 11.8, "mean_absolute_difference_in_changes_between_members_as_percent_of_their_mean_size": 10.1}, "ωB97M-V in C-PCM against ωB97M-V": {"on_each_member's_sign": {"agree": 6, "disagree": 0, "too_close_to_tell": 1}, "on_each_pair's_order": {"agree": 20, "disagree": 0, "too_close_to_tell": 1}, "mean_difference": -4.11, "mean_absolute_difference_as_percent_of_the_mean_size": 13.1, "mean_absolute_difference_in_changes_between_members_as_percent_of_their_mean_size": 20.1}}}, {"quantity": "the free energy of the whole reaction with the neutral reagent, between separate molecules with no explicit water at 25 °C, in kJ/mol", "methods_and_checks": ["Each cluster is a free molecule, whose name gives the bond that breaks after a dash, or as atoms 1 and 2 of its SMILES, and one step's rate isn't a film's etch rate. The functionals' values are def2-TZVPD single points by PySCF 2.15.1, in SMD water unless another continuum is named, on B3LYP-D4's structures, which a learned potential proposed, and with B3LYP-D4's vibrations. Any CCSD(T) is Psi4 1.11's DLPNO, with MP2's correction to the basis limit and ωB97M-V's solvation. The separate reactants are the cluster alone, and the etchant with its waters, each at 1 mol/L but for water, which is pure.", "Against eight measured equilibria, ωB97M-V's net reactions are 28 kJ/mol (109%) too favourable for the four in which HF replaces a borate's OH, and 6 (47%) off on average for the rest.", {"for": ["HF"], "about": "Against the NBS tables (Wagman et al., J. Phys. Chem. Ref. Data 11, Suppl. 2, 1982), ωB97M-V in SMD hydrates a lone HF 14 kJ/mol (43%) too weakly, and a water 4 kJ/mol (16%) too strongly, which by itself makes the side with HF too high."}], "members": [{"member": "water", "ωB97M-V": 1.2, "PBE0-D3(BJ)": 1.5, "r²SCAN-D4": 0.1, "LC-ωPBE-D3(BJ)": 3.1, "CCSD(T)": 3.9, "ωB97M-V in C-PCM": 1.9}, {"member": "HF", "ωB97M-V": -18.7, "PBE0-D3(BJ)": -17.5, "r²SCAN-D4": -22.7, "LC-ωPBE-D3(BJ)": -14.8, "CCSD(T)": -18.5, "ωB97M-V in C-PCM": -15.3}, {"member": "H₃PO₄", "ωB97M-V": 23.0, "PBE0-D3(BJ)": 22.6, "r²SCAN-D4": 22.3, "LC-ωPBE-D3(BJ)": 23.1, "CCSD(T)": 23.3, "ωB97M-V in C-PCM": 24.6}], "agreement": {"margin": 4.0, "all methods": {"on_each_member's_sign": {"agree": 2, "disagree": 0, "too_close_to_tell": 1}, "on_each_pair's_order": {"agree": 3, "disagree": 0}}, "PBE0-D3(BJ) against ωB97M-V": {"on_each_member's_sign": {"agree": 2, "disagree": 0, "too_close_to_tell": 1}, "on_each_pair's_order": {"agree": 3, "disagree": 0}, "mean_difference": 0.367, "mean_absolute_difference_as_percent_of_the_mean_size": 4.4, "mean_absolute_difference_in_changes_between_members_as_percent_of_their_mean_size": 3.8}, "r²SCAN-D4 against ωB97M-V": {"on_each_member's_sign": {"agree": 2, "disagree": 0, "too_close_to_tell": 1}, "on_each_pair's_order": {"agree": 3, "disagree": 0}, "mean_difference": -1.93, "mean_absolute_difference_as_percent_of_the_mean_size": 13.5, "mean_absolute_difference_in_changes_between_members_as_percent_of_their_mean_size": 7.9}, "LC-ωPBE-D3(BJ) against ωB97M-V": {"on_each_member's_sign": {"agree": 2, "disagree": 0, "too_close_to_tell": 1}, "on_each_pair's_order": {"agree": 3, "disagree": 0}, "mean_difference": 1.97, "mean_absolute_difference_as_percent_of_the_mean_size": 13.8, "mean_absolute_difference_in_changes_between_members_as_percent_of_their_mean_size": 9.1}, "CCSD(T) against ωB97M-V": {"on_each_member's_sign": {"agree": 2, "disagree": 0, "too_close_to_tell": 1}, "on_each_pair's_order": {"agree": 3, "disagree": 0}, "mean_difference": 1.07, "mean_absolute_difference_as_percent_of_the_mean_size": 7.5, "mean_absolute_difference_in_changes_between_members_as_percent_of_their_mean_size": 6.0}, "ωB97M-V in C-PCM against ωB97M-V": {"on_each_member's_sign": {"agree": 2, "disagree": 0, "too_close_to_tell": 1}, "on_each_pair's_order": {"agree": 3, "disagree": 0}, "mean_difference": 1.9, "mean_absolute_difference_as_percent_of_the_mean_size": 13.3, "mean_absolute_difference_in_changes_between_members_as_percent_of_their_mean_size": 6.5}}}]}